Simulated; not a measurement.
{"formula": "Sr4Zn3F14", "space_group": "P-62m", "property": "Bader charges", "method": {"name": "r²SCAN, with Bader's analysis of the density", "program": "our DFT code", "known_error": "In our tests on over 100 crystals, our DFT code's and VASP's mean charges of an element differed by 0.01 e in the median, and by about 0.3 e at most, in perchlorates, where our DFT code's match a calculation with all the electrons."}, "notes": ["Sites are numbered by element in the order of the structure's list, and are given only where an element's atoms differ by 0.05 e or more.", "A Bader charge is not an oxidation state: in a salt it's usually smaller, and in an alloy it also counts how the atoms share the space.", "Our own script averages the atoms' charges, and gives any maximum of the density on a bond between two like atoms of a non-metal or metalloid to those atoms.", "The remaining notes are on the crystal's structure and ground state.", "The gap of a halide in r²SCAN is typically 25 to 35% too narrow, by our tests."], "values": {"mean_charges_e": {"Sr": 1.73, "Zn": 1.51, "F": -0.82}, "charges_of_unlike_sites_e": {"F1": -0.77, "F2": -0.85, "F3": -0.82, "F4": -0.81}, "mean_basin_volumes_Å3": {"Sr": 16.0, "Zn": 8.8, "F": 13.7}}, "structure": {"cell": {"a": 6.763, "c": 7.115}, "sites": [["Sr", "2c", "1/3", "2/3", 0], ["Sr", "2e", 0, 0, 0.2382], ["Zn", "3g", 0.4582, 0, 0.5], ["F", "2d", "1/3", "2/3", 0.5], ["F", "3f", 0.7333, 0, 0], ["F", "3g", 0.7586, 0, 0.5], ["F", "6i", 0.3903, 0, 0.2325]], "relaxed_in": "r²SCAN", "starting_structure": "a measured one from the Crystallography Open Database"}, "ground_state": {"method": "r²SCAN", "program": "our DFT code", "energy_above_hull_meV_per_atom": 6, "magnetic_order": "none"}, "notes_on_the_results": {"notes": ["The remaining notes are on the crystal's structure and ground state.", "The crystal's relaxation began in space group Cm with 21 atoms in the primitive cell, and ended within 0.03 Å of the higher symmetry of space group P-62m."]}, "run_times": {"this_property": ["Our DFT code, r²SCAN single point with Bader charges (21 atoms, 144 k-points): 12 s on 16 vCPUs (AMD EPYC)."]}}